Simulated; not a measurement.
{"material": "amorphous Ba₀.₈Ta₀.₂O₁.₃ on GaN", "family": "amorphous insulators on GaN and silicon carbide", "design": {"channel": "GaN", "host": "Ba", "guest": "Ta", "share": 0.2, "nitrogen": 0}, "what": "one cell of amorphous Ba₀.₈Ta₀.₂O₁.₃", "formula": "Ba32Ta8O52", "method": "Quenched from the melt with the learned potential PET-MAD, which also gave the vibrations, and relaxed with its cell in r²SCAN (our DFT code). The gap with vibrations is from one snapshot, so its difference from the gap at rest is noisy. A gap is at Γ. It passes over one filled level for every 20 anions, and up to as many empty ones that are spread over fewer than ten atoms. Our DFT code is version 0.2.0, and VASP is version 6.6.1, in our patched build r10. PET-MAD gives forces in two ways, as the gradient of its energy and by a quicker direct prediction, which needn't agree with it. This cell was quenched with the gradient, and the glasses in the method's own check against measurements with the direct forces. The optical permittivity is from r²SCAN in VASP.", "check_against_measurements": {"summary": "Barriers for holes were compared with 18 photoemission values from three groups, mostly of simple oxides on GaN. A change of insulator within one group's values was 0.63 eV off, against 1.03 eV for predicting no change, but among the metal oxides alone it was hardly better than predicting no change. Barriers for electrons failed the same check (1.6 eV off, no better than no change), and oxynitrides, the interface's own dipole and the other properties are unchecked.", "properties": {"barrier for holes": {"bar": "missed, with an error in a change of 0.63 eV, where 0.5 was allowed and predicting no change gives 1.03", "least_change_taken_as_resolved": "0.65 eV"}}, "failed": {"barrier for electrons": "an error in a change of 1.63 eV, against a bar of 0.50 and 1.60 for predicting no change"}}, "known_limit": "Against 12 measured cases on GaN and SiC, ten of this method's conduction edges were within about 0.8 eV, as often high as low. MgO's was about 3 eV too low, and that of an oxide of Al and Ti 1.5 eV too high. So a change in the barrier for electrons between insulators was no better than predicting none.", "caveats": ["By our own rule, a cell is partly crystallised if its cations' strongest Bragg peak is over half a perfect crystal's. Glassy ones have 0.15 to 0.4 of it, and some lie between.", "The hybrid's gaps of these glasses can miss those of real films by about 2 eV either way. Silica's is 9.9 eV against a measured 8.9 (Afanas'ev and Stesmans, 2000), and MgO's barriers on GaN are 2.3 eV for holes and 0.1 for electrons, against a measured 1.2 and 2.8 (Supardan and colleagues, 2019)."], "quench_ps": 13.8, "partly_crystallised": false, "density_g_cm3": 5.55, "optical_permittivity_zz": 3.392, "gap_ev": {"r2scan": 2.791, "hse06": 3.697, "dielectric_dependent_pbe0": 4.788, "dielectric_dependent_pbe0_with_vibrations": 4.455}, "cations": {"Ba": {"anions_around": 5.469, "median_bond_angstrom": 2.685}, "Ta": {"anions_around": 4.625, "median_bond_angstrom": 1.899}}, "largest_force_left_ev_angstrom": 0.041, "structure_from_learned_potential": {"lattice_angstrom": [[12.596, 0.0, 0.0], [0.0, 12.596, 0.0], [0.0, 0.0, 12.596]], "sites_fractional": [["Ba", 0.5581, 0.8546, 0.631], ["O", 0.1813, 0.7529, 0.0169], ["O", 0.5196, 0.1875, 0.9844], ["Ba", 0.7263, 0.9985, 0.3495], ["Ba", 0.2293, 0.3235, 0.6904], ["O", 0.7701, 0.7601, 0.6841], ["Ba", 0.213, 0.4184, 0.9753], ["O", 0.4735, 0.7504, 0.4362], ["O", 0.4375, 0.2535, 0.6784], ["O", 0.89, 0.5291, 0.6127], ["Ta", 0.4035, 0.8666, 0.3746], ["Ba", 0.7657, 0.1344, 0.6174], ["Ta", 0.4917, 0.3628, 0.5771], ["O", 0.0278, 0.6529, 0.7233], ["Ba", 0.6724, 0.8271, 0.0753], ["Ba", 0.719, 0.1633, 0.0215], ["O", 0.64, 0.3051, 0.5975], ["Ba", 0.4515, 0.8277, 0.876], ["Ba", 0.3868, 0.6117, 0.5783], ["O", 0.4215, 0.9833, 0.7174], ["O", 0.5321, 0.6555, 0.7692], ["Ba", 0.2054, 0.6598, 0.8234], ["O", 0.0122, 0.6936, 0.3496], ["O", 0.8014, 0.2157, 0.8255], ["O", 0.4754, 0.2775, 0.4489], ["O", 0.802, 0.6756, 0.4053], ["O", 0.5602, 0.4911, 0.5087], ["Ba", 0.9399, 0.3529, 0.5176], ["Ba", 0.613, 0.2988, 0.8142], ["Ba", 0.6513, 0.3241, 0.367], ["Ba", 0.9095, 0.9603, 0.0674], ["Ta", 0.0811, 0.0892, 0.4943], ["O", 0.0294, 0.3872, 0.7016], ["O", 0.2104, 0.1494, 0.5354], ["Ba", 0.6952, 0.5545, 0.6696], ["O", 0.304, 0.8258, 0.2737], ["O", 0.8439, 0.5173, 0.8335], ["Ba", 0.1014, 0.501, 0.243], ["Ba", 0.2365, 0.9234, 0.6701], ["Ba", 0.381, 0.132, 0.8516], ["O", 0.8942, 0.8441, 0.2412], ["O", 0.0991, 0.9267, 0.8794], ["O", 0.5409, 0.4622, 0.9384], ["Ba", 0.455, 0.0948, 0.5396], ["O", 0.8436, 0.8076, 0.9252], ["O", 0.0657, 0.0952, 0.3478], ["O", 0.5861, 0.4657, 0.2281], ["O", 0.7333, 0.6834, 0.2013], ["O", 0.4997, 0.9674, 0.3269], ["Ba", 0.6117, 0.6192, 0.3532], ["Ba", 0.1617, 0.1708, 0.0836], ["Ta", 0.1798, 0.9006, 0.9979], ["O", 0.7875, 0.3292, 0.1162], ["O", 0.0698, 0.3519, 0.1067], ["O", 0.2913, 0.4848, 0.1535], ["O", 0.0672, 0.3557, 0.374], ["O", 0.4848, 0.8302, 0.0756], ["Ba", 0.4523, 0.0397, 0.1337], ["Ba", 0.7111, 0.5065, 0.0869], ["Ba", 0.1019, 0.8759, 0.3125], ["Ba", 0.9855, 0.1229, 0.8135], ["Ta", 0.9671, 0.5172, 0.747], ["O", 0.3471, 0.4183, 0.5527], ["O", 0.9544, 0.1403, 0.0223], ["O", 0.3142, 0.7527, 0.6953], ["O", 0.6394, 0.002, 0.5398], ["O", 0.1123, 0.9573, 0.1158], ["O", 0.5179, 0.453, 0.7162], ["O", 0.0557, 0.5116, 0.885], ["O", 0.3345, 0.2018, 0.196], ["O", 0.7941, 0.188, 0.3902], ["Ba", 0.9403, 0.7218, 0.5499], ["Ba", 0.4501, 0.3585, 0.1222], ["Ba", 0.9718, 0.6631, 0.9835], ["Ta", 0.4609, 0.5411, 0.8392], ["O", 0.8583, 0.9724, 0.7482], ["O", 0.3232, 0.4912, 0.7938], ["O", 0.3303, 0.9297, 0.4825], ["O", 0.9271, 0.6002, 0.1674], ["O", 0.3881, 0.6369, 0.9336], ["O", 0.9787, 0.1538, 0.5798], ["Ba", 0.2728, 0.2868, 0.3681], ["Ba", 0.3583, 0.6778, 0.129], ["O", 0.714, 0.008, 0.1452], ["Ba", 0.9356, 0.2412, 0.2428], ["Ta", 0.8749, 0.6989, 0.2738], ["Ba", 0.9258, 0.3437, 0.9652], ["Ta", 0.7856, 0.8556, 0.7962], ["O", 0.6493, 0.8928, 0.8334], ["O", 0.2007, 0.2292, 0.885], ["O", 0.0794, 0.9438, 0.5198], ["O", 0.3085, 0.9698, 0.9778]]}, "structure_after_r2scan": {"lattice_angstrom": [[12.632, -0.417, -0.103], [-0.417, 13.033, -0.186], [-0.103, -0.186, 12.146]], "sites_fractional": [["Ba", 0.5416, 0.8659, 0.6287], ["O", 0.186, 0.7625, 0.0002], ["O", 0.528, 0.1961, 0.981], ["Ba", 0.7185, 0.0198, 0.359], ["Ba", 0.225, 0.3226, 0.6819], ["O", 0.7628, 0.7673, 0.6766], ["Ba", 0.2049, 0.4219, 0.9794], ["O", 0.4671, 0.7487, 0.4086], ["O", 0.4352, 0.2581, 0.6735], ["O", 0.8891, 0.5254, 0.6186], ["Ta", 0.4034, 0.8658, 0.3594], ["Ba", 0.7642, 0.143, 0.6296], ["Ta", 0.4936, 0.3643, 0.5753], ["O", 0.0035, 0.657, 0.7581], ["Ba", 0.6749, 0.8225, 0.0852], ["Ba", 0.7212, 0.1467, 0.007], ["O", 0.6431, 0.3255, 0.6025], ["Ba", 0.4445, 0.8225, 0.8821], ["Ba", 0.3914, 0.6062, 0.5695], ["O", 0.4142, 0.9866, 0.7148], ["O", 0.5235, 0.6561, 0.7652], ["Ba", 0.2039, 0.6433, 0.8155], ["O", 0.0162, 0.6911, 0.3602], ["O", 0.8011, 0.2196, 0.8232], ["O", 0.4814, 0.2787, 0.4418], ["O", 0.8041, 0.6651, 0.4043], ["O", 0.5602, 0.4948, 0.5045], ["Ba", 0.9388, 0.3473, 0.5281], ["Ba", 0.6309, 0.3253, 0.821], ["Ba", 0.6639, 0.337, 0.3729], ["Ba", 0.9166, 0.9622, 0.0712], ["Ta", 0.0792, 0.0921, 0.4912], ["O", 0.0327, 0.4039, 0.7178], ["O", 0.2159, 0.151, 0.5189], ["Ba", 0.6912, 0.5621, 0.6636], ["O", 0.2962, 0.8342, 0.2561], ["O", 0.8231, 0.4924, 0.8387], ["Ba", 0.1013, 0.4923, 0.2556], ["Ba", 0.2337, 0.9114, 0.6663], ["Ba", 0.3824, 0.1403, 0.8445], ["O", 0.9217, 0.8114, 0.2102], ["O", 0.1026, 0.9375, 0.8757], ["O", 0.5378, 0.4757, 0.9452], ["Ba", 0.444, 0.0987, 0.5292], ["O", 0.8349, 0.8091, 0.9268], ["O", 0.0451, 0.0857, 0.3418], ["O", 0.5979, 0.4571, 0.2261], ["O", 0.7427, 0.6721, 0.19], ["O", 0.4981, 0.975, 0.3243], ["Ba", 0.6099, 0.6172, 0.3425], ["Ba", 0.1639, 0.1707, 0.0831], ["Ta", 0.1861, 0.906, 0.9934], ["O", 0.7891, 0.3143, 0.1099], ["O", 0.077, 0.341, 0.1187], ["O", 0.2919, 0.4826, 0.1651], ["O", 0.072, 0.3504, 0.3873], ["O", 0.4856, 0.8244, 0.0854], ["Ba", 0.4521, 0.0509, 0.1317], ["Ba", 0.7279, 0.4942, 0.0816], ["Ba", 0.1046, 0.8736, 0.3153], ["Ba", 0.0013, 0.1162, 0.8138], ["Ta", 0.9532, 0.5158, 0.7646], ["O", 0.3508, 0.4143, 0.543], ["O", 0.9586, 0.1386, 0.0196], ["O", 0.3069, 0.7453, 0.686], ["O", 0.6261, 0.0144, 0.5466], ["O", 0.1234, 0.9594, 0.1167], ["O", 0.5158, 0.456, 0.7186], ["O", 0.0391, 0.5185, 0.9113], ["O", 0.3426, 0.2, 0.1887], ["O", 0.7958, 0.2006, 0.4057], ["Ba", 0.9381, 0.7147, 0.5613], ["Ba", 0.4541, 0.3604, 0.1156], ["Ba", 0.9735, 0.6825, 0.9922], ["Ta", 0.4578, 0.5427, 0.8392], ["O", 0.8489, 0.9788, 0.7602], ["O", 0.3196, 0.4866, 0.7883], ["O", 0.3337, 0.916, 0.4777], ["O", 0.9269, 0.5754, 0.1749], ["O", 0.3815, 0.6328, 0.9352], ["O", 0.9901, 0.1581, 0.5883], ["Ba", 0.2792, 0.298, 0.3623], ["Ba", 0.3524, 0.676, 0.1327], ["O", 0.7356, 0.0049, 0.1505], ["Ba", 0.933, 0.2332, 0.2407], ["Ta", 0.8834, 0.6822, 0.271], ["Ba", 0.9298, 0.335, 0.9647], ["Ta", 0.7762, 0.8588, 0.7976], ["O", 0.6415, 0.8894, 0.8389], ["O", 0.1991, 0.2325, 0.8805], ["O", 0.0766, 0.9536, 0.5238], ["O", 0.3177, 0.974, 0.9732]]}, "run_times": ["r²SCAN and HSE06 on the channel's crystal in our DFT code (4 atoms): 11 s on 16 vCPUs (Intel Xeon).", "melt and quench of the insulator on the channel with PET-MAD, 10 runs (269 atoms): 877 to 1,383 s each on 16 vCPUs (AMD EPYC, Intel Xeon).", "r²SCAN relaxation of the stack in our DFT code, 10 runs (359 atoms): 505 to 1,134 s each on 16 vCPUs (Intel Xeon).", "melt, quench and vibrations of the glass with PET-MAD, on its energy's gradient, 6 runs (92 atoms): 3,122 to 3,246 s each on 4 vCPUs (AMD EPYC).", "r²SCAN relaxation of the glass in our DFT code, 6 runs (92 atoms): 206 to 1,725 s each on 16 vCPUs (AMD EPYC, Intel Xeon).", "levels of the glass in our DFT code, once with HSE06 and twice with dielectric-dependent PBE0, 6 runs (92 atoms): 307 to 773 s each on 16 vCPUs (AMD EPYC, Intel Xeon)."]}